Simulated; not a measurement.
{"series": "Sr through openings in monolayer h-BN", "what_changes": "the opening", "about": "These values are gathered from the members' own records, and the series may have further members that aren't given here. A pair of members is compared in the methods that have both. The methods disagree on it if two put it in opposite orders, each by more than any stated margin, and it's otherwise too close to tell if one is within that margin. Signs are counted likewise. A percentage is null where the mean size is within the margin. Agreement between methods doesn't show that they're right.", "quantities": [{"quantity": "the barrier for one neutral atom to pass through, from where it lands on the upper face (0 where it falls into the opening; a low one can hide a deep trap, as it leaves out the energy to get away), in eV"}, {"quantity": "the atom's binding energy in the deepest minimum that was found at the opening with the sheet's atoms in their places, from the free atom (positive where it binds), in eV", "methods_and_checks": ["Plane-wave PAW DFT in our DFT code, on a neutral, free-standing sheet. r²SCAN+rVV10 (in TaS₂ and NbS₂, rev-vdW-DF2) relaxed the minima and paths, which the learned potential PET-MAD-S 1.6 proposed, and the other functionals are single points at its structures. The barriers are unchecked, as we found no measured one for a metal's passage through a known opening. Against related measurements, mostly on supported sheets or bulk crystals, r²SCAN+rVV10 missed two of our marks. Taking a top under the free atom's energy plus 0.3 eV as passable, it gave 4 of 5 reported outcomes (3 of them inferred with DFT's help), but not the only one that was blocked, Au at bilayer silica. For K on graphene it gave a binding 46% (0.46 eV) stronger, and a height just over 7% lower, than those on graphite, against marks of 25% and 7%. It met our marks on 6 bond lengths in graphene's holes (1.2% off on average; 4 are EXAFS fits of N-doped carbon powders) and on adatoms' sites and magnetism (5 of 6 right, but not Co's site). The search can miss a lower path or minimum. A second one, with other random starts and twice the effort, moved 5 of 58 random cases' barriers by over 0.1 eV: one down by 0.4 eV (53%), and four up by 8 to 14%. Another learned potential led DFT to a barrier over 0.1 eV lower in 2 of 27 (by 4 to 5%), and to such a deeper minimum in 1 of 28 (by 7% of its binding). Cells about twice as large moved 10 barriers by 0.05 eV on average (1.5% of their mean, but 45% of the smallest), and their binding energies by up to 7%, though the cases that depend most on the k-mesh weren't among them. In 4 cases VASP, on the same structures, differed by up to 0.02 eV in the barrier (at most 8%) and up to 0.13 eV in the binding energy (29% of that one)."], "members": [{"member": "a 21.8° tilt boundary of pentagons and heptagons, with B–B bonds", "r²SCAN+rVV10": 0.69, "HSE06+rVV10": 0.44, "rev-vdW-DF2": 0.45, "RPBE": -0.21}, {"member": "a 21.8° tilt boundary of pentagons and heptagons, with N–N bonds", "r²SCAN+rVV10": 2.07, "HSE06+rVV10": 1.54, "rev-vdW-DF2": 1.73, "RPBE": 1.57}, {"member": "no defect", "r²SCAN+rVV10": 0.22, "HSE06+rVV10": 0.24, "rev-vdW-DF2": 0.22, "RPBE": -0.13}, {"member": "a single B vacancy", "r²SCAN+rVV10": 6.91, "HSE06+rVV10": 6.76, "rev-vdW-DF2": 6.75, "RPBE": 6.22}, {"member": "a single B vacancy whose 3 rim atoms are replaced by O", "r²SCAN+rVV10": 0.73, "HSE06+rVV10": 0.6, "rev-vdW-DF2": 0.62, "RPBE": -0.04}, {"member": "a single N vacancy", "r²SCAN+rVV10": 1.42, "HSE06+rVV10": 1.25, "rev-vdW-DF2": 1.32, "RPBE": 0.9}, {"member": "a divacancy", "r²SCAN+rVV10": 6.45, "HSE06+rVV10": 6.39, "rev-vdW-DF2": 6.05, "RPBE": 5.53}, {"member": "a four-atom hole (one B and its three neighbours)", "r²SCAN+rVV10": 1.31, "HSE06+rVV10": 0.93, "rev-vdW-DF2": 0.83, "RPBE": 0.38}, {"member": "a four-atom hole (one N and its three neighbours)", "r²SCAN+rVV10": 9.16, "HSE06+rVV10": 8.51, "rev-vdW-DF2": 7.63, "RPBE": 6.64}, {"member": "a four-atom hole (one N and its three neighbours) whose 6 rim atoms are replaced by O", "r²SCAN+rVV10": 1.41, "HSE06+rVV10": 1.19, "rev-vdW-DF2": 1.28, "RPBE": 0.14}, {"member": "a four-atom hole (one N and its three neighbours) whose 6 rim atoms each carry one H", "r²SCAN+rVV10": 0.33, "HSE06+rVV10": 0.29, "rev-vdW-DF2": 0.29, "RPBE": -0.11}, {"member": "a six-atom hole (one ring)", "r²SCAN+rVV10": 6.44, "HSE06+rVV10": 6.09, "rev-vdW-DF2": 5.65, "RPBE": 5.26}, {"member": "a six-atom hole (one ring) whose 6 rim atoms each carry one H", "r²SCAN+rVV10": 0.27, "HSE06+rVV10": 0.23, "rev-vdW-DF2": 0.22, "RPBE": -0.18}], "agreement": {"margin": 0.1, "all methods": {"on_each_member's_sign": {"agree": 8, "disagree": 4, "too_close_to_tell": 1}, "on_each_pair's_order": {"agree": 66, "disagree": 1, "too_close_to_tell": 11}}, "HSE06+rVV10 against r²SCAN+rVV10": {"on_each_member's_sign": {"agree": 13, "disagree": 0}, "on_each_pair's_order": {"agree": 71, "disagree": 0, "too_close_to_tell": 7}, "mean_difference": -0.227, "mean_absolute_difference_as_percent_of_the_mean_size": 8.0, "mean_absolute_difference_in_changes_between_members_as_percent_of_their_mean_size": 6.9}, "rev-vdW-DF2 against r²SCAN+rVV10": {"on_each_member's_sign": {"agree": 13, "disagree": 0}, "on_each_pair's_order": {"agree": 71, "disagree": 0, "too_close_to_tell": 7}, "mean_difference": -0.336, "mean_absolute_difference_as_percent_of_the_mean_size": 11.7, "mean_absolute_difference_in_changes_between_members_as_percent_of_their_mean_size": 12.3}, "RPBE against r²SCAN+rVV10": {"on_each_member's_sign": {"agree": 8, "disagree": 4, "too_close_to_tell": 1}, "on_each_pair's_order": {"agree": 66, "disagree": 0, "too_close_to_tell": 12}, "mean_difference": -0.88, "mean_absolute_difference_as_percent_of_the_mean_size": 30.6, "mean_absolute_difference_in_changes_between_members_as_percent_of_their_mean_size": 17.0}}}]}